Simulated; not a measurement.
{"formula": "Sc3RuC4", "space_group": "Immm", "property": "phonon-limited electrical resistivity", "method": {"name": "An attempt at harmonic phonons and their coupling to the electrons by linear response in r²SCAN, without spin–orbit coupling", "program": "dft", "known_error": "In our tests, several metals that have been made had an imaginary phonon in PBEsol, and of the 48 that didn't, three had one in r²SCAN."}, "values": {"resistivity_300K_microohm_cm": null}, "structure": {"cell": {"a": 3.311, "b": 4.495, "c": 12.366}, "sites": [["Sc", "2a", 0, 0, 0], ["Sc", "4j", 0.5, 0, 0.3105], ["Ru", "2c", 0.5, 0.5, 0], ["C", "8l", 0, 0.3416, 0.3705]], "relaxed_in": "r²SCAN", "starting_structure": "a measured one from the Crystallography Open Database"}, "ground_state": {"method": "r²SCAN", "program": "dft", "energy_above_hull_meV_per_atom": 0, "magnetic_order": "none"}, "notes_on_the_results": {"notes": ["No value is given. In r²SCAN it has an imaginary harmonic phonon, of 11.1i meV at q = (0.4, 0, 0) in the reciprocal axes of the cell that is given. The crystal may distort, or be held by its atoms' own motion, or the functional may be wrong. In that phonon, Ru has 98% of the atoms' mean square displacement. That displacement is 99% along a. Of the mean square motion between Ru and its nearest neighbours (C), nearly all is across the bonds."]}, "run_times": {"this_property": ["r²SCAN single point, 2 runs (8 atoms): 6 s (135 k-points) and 24 s (960 k-points) on 4 vCPUs (Intel Xeon).", "r²SCAN relaxation (8 atoms, 405 k-points, 3 steps): 5 s on 16 vCPUs (AMD EPYC).", "r²SCAN DFPT electron–phonon coupling with its ground state, Boltzmann resistivity and Eliashberg equations, stopped early after an imaginary phonon (8 atoms, 405 k-points, 15-point q-mesh): 88 s on 60 vCPUs (AMD EPYC).", "Together these used 91 vCPU-minutes."]}}